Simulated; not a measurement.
{"series": "Substitutes for C, and its vacancy, at the basal 30° Shockley partial (C core) in 4H-SiC", "what_changes": "the defect", "about": "These values are gathered from the members' own records, and the series may have further members that aren't given here. A pair of members is compared in the methods that have both. The methods disagree on it if two put it in opposite orders, each by more than any stated margin, and it's otherwise too close to tell if one is within that margin. Signs are counted likewise. A percentage is null where the mean size is within the margin. Agreement between methods doesn't show that they're right.", "quantities": [{"quantity": "the binding energy at the best place found, with the Fermi level at mid-gap unless a note says otherwise, in eV (positive for attraction)", "methods_and_checks": ["Plane-wave PAW DFT, on periodic arrays of dislocations 1 to 4 nm apart. r²SCAN relaxed the structures, and the other methods are single points. This kind of calculation missed its small check against measurements. In Si, r²SCAN binds neutral O 44% and neutral B 90% more strongly than measured, and neutral Au 53% more weakly, though measurements average over sites. A weaker check of sites, mostly against images of nitride alloys, passed with 9 of 10: in eight cases in GaN, AlN and diamond (four from one experiment) r²SCAN puts the solute on the observed side of the core, as its size alone would, and in GaN it picks the dislocation that gathers more Al, but not the one that gathers more Mg. Binding energies in other hosts, and the charge levels, are unchecked."], "members": [{"member": "vacancy", "note": "Its charge is 0 at the core and +2 in the perfect crystal.", "r²SCAN": 3.7, "HSE06": 3.29, "dielectric-dependent r²SCAN hybrid": 3.62}, {"member": "B", "note": "Its charge is −1 at the core and −1 in the perfect crystal.", "r²SCAN": 0.89, "HSE06": 0.88, "dielectric-dependent r²SCAN hybrid": 0.91}, {"member": "N", "note": "Its charge is 0 at the core and +1 in the perfect crystal.", "r²SCAN": 1.72, "HSE06": 1.34, "dielectric-dependent r²SCAN hybrid": 1.72}, {"member": "O", "note": "Its charge is 0 at the core and +2 in the perfect crystal.", "r²SCAN": 3.8, "HSE06": 3.39, "dielectric-dependent r²SCAN hybrid": 3.77}, {"member": "F", "note": "Its charge is +1 at the core and +1 in the perfect crystal.", "r²SCAN": 3.53, "HSE06": 3.37, "dielectric-dependent r²SCAN hybrid": 3.61}, {"member": "Si", "r²SCAN": 2.28, "HSE06": 2.25, "dielectric-dependent r²SCAN hybrid": 2.32}, {"member": "P", "note": "Its charge is +1 at the core and +1 in the perfect crystal.", "r²SCAN": 1.29, "HSE06": 1.29, "dielectric-dependent r²SCAN hybrid": 1.32}, {"member": "S", "note": "Its charge is 0 at the core and +2 in the perfect crystal.", "r²SCAN": 2.25, "HSE06": 1.84, "dielectric-dependent r²SCAN hybrid": 2.16}, {"member": "Cl", "note": "Its charge is +1 at the core and +3 in the perfect crystal.", "r²SCAN": 3.97, "HSE06": 3.54, "dielectric-dependent r²SCAN hybrid": 3.9}], "agreement": {"margin": 0.03, "all methods": {"on_each_member's_sign": {"agree": 9, "disagree": 0}, "on_each_pair's_order": {"agree": 33, "disagree": 1, "too_close_to_tell": 2}}, "HSE06 against r²SCAN": {"on_each_member's_sign": {"agree": 9, "disagree": 0}, "on_each_pair's_order": {"agree": 33, "disagree": 1, "too_close_to_tell": 2}, "mean_difference": -0.249, "mean_absolute_difference_as_percent_of_the_mean_size": 9.6, "mean_absolute_difference_in_changes_between_members_as_percent_of_their_mean_size": 15.7}, "dielectric-dependent r²SCAN hybrid against r²SCAN": {"on_each_member's_sign": {"agree": 9, "disagree": 0}, "on_each_pair's_order": {"agree": 34, "disagree": 0, "too_close_to_tell": 2}, "mean_difference": -0.0111, "mean_absolute_difference_as_percent_of_the_mean_size": 1.9, "mean_absolute_difference_in_changes_between_members_as_percent_of_their_mean_size": 5.1}}}]}